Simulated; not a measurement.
{"formula": "YCo5Ga7", "space_group": "Imm2", "property": "magnetic moments under pressure", "method": {"name": "r²SCAN, from cells of slightly less and more volume with the shape and atoms relaxed, at 0 K", "program": "dft", "known_error": "In our tests of r²SCAN on three strongly magnetic metals, the net moment's fall with pressure was within 12% of the measured one in two of them, but three times too small in YFe₂, and in 29 crystals whose d ln m/d ln V was 1 or more, another meta-GGA found no magnetic order in half, and typically differed by a factor of two in the rest."}, "notes": ["The remaining notes are on the crystal's structure and ground state.", "r²SCAN puts the magnetic metals Cr, Fe and Co too low in energy beside many of their compounds, so one that has been made can seem unstable, most of all where that element is among its competing phases.", "r²SCAN can give a metal moments that are too large, or that the real one lacks, and can choose the wrong order."], "structure": {"cell": {"a": 4.932, "b": 8.659, "c": 8.496}, "sites": [["Y", "2a", 0, 0, 0], ["Co", "2b", 0, 0.5, 0.275], ["Co", "8e", 0.2445, 0.2556, 0.7526], ["Ga", "2a", 0, 0, 0.3531], ["Ga", "2a", 0, 0, 0.662], ["Ga", "2b", 0, 0.5, 0.7336], ["Ga", "4d", 0, 0.2988, 0.4931], ["Ga", "4d", 0, 0.3466, 0.0175]], "relaxed_in": "r²SCAN", "starting_structure": "a calculated one from the Alexandria database"}, "values": {"log_moment_slope_with_log_volume": 1.27, "hydrostatic_bulk_modulus_GPa": 132}, "ground_state": {"method": "r²SCAN", "program": "dft", "energy_above_hull_meV_per_atom": 39, "magnetic_order": "ferromagnetic"}, "notes_on_the_results": {"notes": ["With 2% less and more volume (steps of 0.02 in ln V), and the shape and atoms relaxed, in the same magnetic order, the pressure changes by +2.76 and −2.51 GPa, which is a bulk modulus of 132 GPa. Each 1% of volume changes a by 0.33%, b by 0.33% and c by 0.33%.", "The integral of the spin density's size, which is 0.63 μB per atom, changes by −2.58% when squeezed and by +2.51% when stretched, so d ln m/d ln V is 1.27. The net moment changes by −0.118 and +0.112 μB per formula unit."]}, "run_times": {"this_property": ["r²SCAN relaxation in a fixed cell, 6 runs (13 atoms, 500 k-points, spin-polarised): from 78 s (2 steps) to 2.5 min (4 steps) on 16 vCPUs (Intel Xeon), summing to 11 min."]}}